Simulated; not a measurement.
{"series": "A vacancy of N, in a stack of amorphous HfO₂ and amorphous SiO₂ between TiN(001) electrodes with 1.7 more O per nm², by its depth", "what_changes": "its depth", "about": "These values are gathered from the members' own records, and the series may have further members that aren't given here. A pair of members is compared in the methods that have both. The methods disagree on it if two put it in opposite orders, each by more than any stated margin, and it's otherwise too close to tell if one is within that margin. Signs are counted likewise. A percentage is null where the mean size is within the margin. Agreement between methods doesn't show that they're right.", "quantities": [{"quantity": "the formation energy at the electrode's Fermi level, with atoms from their elements, in eV", "methods_and_checks": ["Plane-wave PAW DFT, with waves that fade out about a cutoff of 510 eV and end at 561, a shifted 2×2×1 k-mesh and 0.2 eV of Gaussian smearing, extrapolated to none. The meta-GGA r²SCAN relaxed all the atoms, and so did the screened hybrid HSE06 for a defect that was put over 3.5 Å into the oxide. The other values, with the meta-GGA LAK's and the GGA PBEsol's, are single points on r²SCAN's structures. Each functional's last run had a search for lower electronic states, and a free spin unless a note says otherwise. A hybrid gives the oxide the widest gap of these, and is the least suited to the metal. Against 10 measured barriers for electrons, in stacks with stoichiometric interfaces, HSE06 was 1.34 eV off on average (42% of their size), mostly too low. That failed our check, as it did no better between like cases than predicting no change. Against 8 measured barriers for electrons, in stacks with oxidised interfaces, HSE06 was 0.80 eV off on average (25% of their size), mostly too low. That failed our check, as it did no better between like cases than predicting no change. A defect's shift of the barrier had the measured sign in 9 of 9 cases in HSE06, as a median over sites, though 7 of those medians were under 0.1 eV. No formation energy or size of a shift was checked. The members also differ in their sites' own bonding. The cell is neutral, so any charge on the defect comes from the electrodes, whose Fermi level sets it. Every value is for this cell's 8.6 × 10¹³ defects per cm², with no correction to a lone defect. Inside the oxide that density favours smaller charges, lowers a positive defect's levels and raises a negative one's. No value has vibrations or temperature. The clean stack has fields of its own, which a charged defect feels: its bands fall towards the boundary between the oxides from both sides, by about 1.2 eV through the SiO₂. "], "members": [{"member": "4.2 Å inside the electrode from interface 1, where N62 had six Ti", "HSE06": 2.51, "LAK": 2.81, "r²SCAN": 2.94, "PBEsol": 2.69}, {"member": "in the electrode's outer plane at interface 1, where N120 had five Ti", "HSE06": 2.57, "LAK": 2.94, "r²SCAN": 2.95, "PBEsol": 2.67}], "agreement": {"margin": 0.05, "all methods": {"on_each_member's_sign": {"agree": 2, "disagree": 0}, "on_each_pair's_order": {"agree": 0, "disagree": 0, "too_close_to_tell": 1}}, "LAK against HSE06": {"on_each_member's_sign": {"agree": 2, "disagree": 0}, "on_each_pair's_order": {"agree": 1, "disagree": 0}, "mean_difference": 0.335, "mean_absolute_difference_as_percent_of_the_mean_size": 13.2, "mean_absolute_difference_in_changes_between_members_as_percent_of_their_mean_size": 116.7}, "r²SCAN against HSE06": {"on_each_member's_sign": {"agree": 2, "disagree": 0}, "on_each_pair's_order": {"agree": 0, "disagree": 0, "too_close_to_tell": 1}, "mean_difference": 0.405, "mean_absolute_difference_as_percent_of_the_mean_size": 15.9, "mean_absolute_difference_in_changes_between_members_as_percent_of_their_mean_size": 83.3}, "PBEsol against HSE06": {"on_each_member's_sign": {"agree": 2, "disagree": 0}, "on_each_pair's_order": {"agree": 0, "disagree": 0, "too_close_to_tell": 1}, "mean_difference": 0.14, "mean_absolute_difference_as_percent_of_the_mean_size": 5.5, "mean_absolute_difference_in_changes_between_members_as_percent_of_their_mean_size": 133.3}}}, {"quantity": "the shift of the electron barrier at the nearer interface, in eV", "methods_and_checks": ["Plane-wave PAW DFT, with waves that fade out about a cutoff of 510 eV and end at 561, a shifted 2×2×1 k-mesh and 0.2 eV of Gaussian smearing, extrapolated to none. The meta-GGA r²SCAN relaxed all the atoms, and so did the screened hybrid HSE06 for a defect that was put over 3.5 Å into the oxide. The other values, with the meta-GGA LAK's and the GGA PBEsol's, are single points on r²SCAN's structures. Each functional's last run had a search for lower electronic states, and a free spin unless a note says otherwise. A hybrid gives the oxide the widest gap of these, and is the least suited to the metal. Against 10 measured barriers for electrons, in stacks with stoichiometric interfaces, HSE06 was 1.34 eV off on average (42% of their size), mostly too low. That failed our check, as it did no better between like cases than predicting no change. Against 8 measured barriers for electrons, in stacks with oxidised interfaces, HSE06 was 0.80 eV off on average (25% of their size), mostly too low. That failed our check, as it did no better between like cases than predicting no change. A defect's shift of the barrier had the measured sign in 9 of 9 cases in HSE06, as a median over sites, though 7 of those medians were under 0.1 eV. No formation energy or size of a shift was checked. The members also differ in their sites' own bonding. The cell is neutral, so any charge on the defect comes from the electrodes, whose Fermi level sets it. Every value is for this cell's 8.6 × 10¹³ defects per cm², with no correction to a lone defect. Inside the oxide that density favours smaller charges, lowers a positive defect's levels and raises a negative one's. No value has vibrations or temperature. The clean stack has fields of its own, which a charged defect feels: its bands fall towards the boundary between the oxides from both sides, by about 1.2 eV through the SiO₂. "], "members": [{"member": "4.2 Å inside the electrode from interface 1, where N62 had six Ti", "HSE06": -0.03, "LAK": -0.01, "r²SCAN": -0.01, "PBEsol": -0.01}, {"member": "in the electrode's outer plane at interface 1, where N120 had five Ti", "HSE06": -0.08, "LAK": -0.08, "r²SCAN": -0.08, "PBEsol": -0.07}], "agreement": {"margin": 0.02, "all methods": {"on_each_member's_sign": {"agree": 1, "disagree": 0, "too_close_to_tell": 1}, "on_each_pair's_order": {"agree": 1, "disagree": 0}}, "LAK against HSE06": {"on_each_member's_sign": {"agree": 1, "disagree": 0, "too_close_to_tell": 1}, "on_each_pair's_order": {"agree": 1, "disagree": 0}, "mean_difference": 0.01, "mean_absolute_difference_as_percent_of_the_mean_size": 18.2, "mean_absolute_difference_in_changes_between_members_as_percent_of_their_mean_size": 40.0}, "r²SCAN against HSE06": {"on_each_member's_sign": {"agree": 1, "disagree": 0, "too_close_to_tell": 1}, "on_each_pair's_order": {"agree": 1, "disagree": 0}, "mean_difference": 0.01, "mean_absolute_difference_as_percent_of_the_mean_size": 18.2, "mean_absolute_difference_in_changes_between_members_as_percent_of_their_mean_size": 40.0}, "PBEsol against HSE06": {"on_each_member's_sign": {"agree": 1, "disagree": 0, "too_close_to_tell": 1}, "on_each_pair's_order": {"agree": 1, "disagree": 0}, "mean_difference": 0.015, "mean_absolute_difference_as_percent_of_the_mean_size": 27.3, "mean_absolute_difference_in_changes_between_members_as_percent_of_their_mean_size": 20.0}}}]}